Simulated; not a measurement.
{"film": "amorphous In–Ga–Zn oxide (In:Ga:Zn = 3:1:1)", "defect": "an oxygen vacancy", "series": "Oxygen vacancies in amorphous In–Ga–Zn oxide (In:Ga:Zn = 3:1:1), from site to site", "method": "Plane-wave PAW DFT in our DFT code, at the one k-point (¼, ¼, ¼) and at the film's own fixed lattice. r²SCAN found the structures, with the middle of a smooth cutoff at 330 eV in the searches and then at 540 eV. HSE06, DD-PBE0 and HISS are single points at those structures, at 510 eV. DD-PBE0 has 1/ε∞ = 0.26 of exact exchange, by the film's calculated ε∞, and HISS is a double range-separated hybrid. An even number of electrons was relaxed without spin, and then tested for a lower magnetic state in r²SCAN, but in the hybrids only at saddles with a narrow gap. \"HSE06, relaxed\" is no single point, but has each structure converged again in HSE06. At each charge DFT relaxed starting structures about the site, and for a full shell that stayed there a learned potential proposed more. The lowest form at the site was taken, which needn't be the lowest in the cell. Where hops were searched, it then settled, step by step, into any lower minimum that it reaches with its electrons kept, either over less than 0.2 eV or, if that minimum is no hop away, by a way no higher than its lowest hop. Values are for the settled form unless they say otherwise. A vacancy lies at that O site of the perfect film which is left over when all O are matched to those by the least movement, so it can move while trapped electrons stay on some of the same metals. An ionised one often settles at another site, and its main level then includes that move. Annealing, which wasn't done, would let an ionised one find lower sites and the glass close up further about it, and so raise its levels. A formation energy has the Fermi level at the conduction edge, counts O from ½O₂ and H from ½H₂ at rest, and has Kumagai and Oba's correction for a charge's images. A level (q/q′) is the Fermi level at which those charges tie. Levels are counted from the same method's conduction edge in the perfect cell, with its atoms at rest, so a negative one is in the gap and a positive one in the band. That edge is at Γ, from a 2×2×2 mesh. Electrons that spread over more than a quarter of the atoms are the band's, and give no value. Atoms' shares and charges, lengths and harmonic wavenumbers are r²SCAN's. A free energy adds the ideal gas and three modes for each atom that comes or goes, and no other change in the film's vibrations or edges. To see whether the glass itself had relaxed, each full shell's form was undone, with any missing O put back in the best of up to 25 holes. A form one hop away wasn't, and may include such a gain. It's the end of one of the lowest few hops, and others may end lower. In, Ga and Zn count as bonded to O within 2.65, 2.35 and 2.5 Å, and to H within 2.45, 2.2 and 2.25. A bond to O is broken or made if it passes that by 0.15 Å on both sides. Coordinates are in Å from the O, the vacant site, the H or the middle of two H.", "film's_making": "The film is modelled by 8 cubic, periodic and stoichiometric cells of 168 atoms, with no surface and no hydrogen of their own. A learned potential cooled each from a melt, at 10 K/ps from 1,900 to 700 K, at no pressure. r²SCAN relaxed the cells to zero pressure, though a cube keeps a shear stress of about 1 GPa, and aged them: it put a vacancy (neutral, and +2) or a proton at each O, or a hydride beside each metal atom, relaxed, undid that and relaxed again, and kept any form that was over 0.04 eV lower with no O–O or metal–metal bond. A wider search can still find lower ones. A sputtered or ALD film isn't made so, and its structure may differ.", "known_errors": "At 34 sites r²SCAN's search was repeated with twice the effort and another seed. Of their 60 forms, 49 kept their energy within 0.05 eV. Seven came out lower, by up to 0.4 eV (about 30% of r²SCAN's gap), and four higher, by up to 0.75. Forms in five compositions were relaxed again in cells eight times as large, in r²SCAN at the lower cutoff and with no new search. Some bare vacancies then gave their electrons to the band, and fell by 0.4 to 1.5 eV (30% of r²SCAN's gap or more), so the small cell can hold forms that a film wouldn't. They were all three neutral ones whose filled level lay within 0.3 eV of the conduction edge, three of 13 from there to 0.7, and seven of nine at +1 within 0.6, but none of 13 deeper forms. With electrons kept at the defect, 39 levels moved by 0.05 eV (root mean square; 4% of that gap), and 81 formation energies by 0.06, but 20 others, in which more than five atoms move over 0.5 Å, by 0.18 (15%). At the same structures, 16 r²SCAN levels differed in VASP by 0.04 eV, and 40 formation energies by 0.07 (root mean squares; 3 and 5% of the gap). From each method's conduction edge, 29 levels lay on average 0.57 eV higher in r²SCAN than in the RPA with G₀W₀'s edge, and 0.40 higher in HSE06 (19 and 14% of G₀W₀'s gap). DD-PBE0's and HISS's differed from the RPA's by 2 and 5% of it (root mean squares), though their gaps are 17% wider. Where the ionised vacancy barely stays at its site, how far it settles depends on the search. ", "lab_check": "We found no measured thermodynamic level or formation energy of this defect in an amorphous film, so those and their trends with composition are unchecked. In crystalline ZnO, each method makes the vacancy deep, with no stable +1 charge, as is observed. Its filled level's depth there was 32% (1.0 eV) less than its absorption peak's energy in HSE06, which misses our bar of 0.8 eV, and 9 to 11% less in DD-PBE0 and HISS. With no bar set, 53 neutral vacancies' filled levels in amorphous InGaZnO₄ were compared with the mean optical depths of states in two sorts of transistor, which were put down to vacancies only by comparison with DFT. On average HSE06's were 17 and 31% too shallow, DD-PBE0's 36 and 13% too deep, and HISS's within 15%. HSE06's gap of amorphous InGaZnO₄ is 21% under measured ones, and DD-PBE0's and HISS's are 8 to 9% over.", "cell": {"atoms": "In42 Ga14 Zn14 O98", "side_Å": 12.97, "film's_density_g/cm³": 6.27}, "site": "cell 8, site 108 (In2Zn2), an O that was chosen at random, apart from its cell's others", "that_O_in_the_perfect_film": {"its_metals_(and_how_many_O_each_has)": "Zn at 1.91 Å (4 O), Zn at 2.09 Å (4 O), In at 2.09 Å (5 O), In at 2.20 Å (5 O)", "Bader_charge_e": -1.27, "electron's_potential_energy_over_the_mean_at_O_eV": -0.2, "atoms_within_3.5_Å_xyz": "O 0.00 0.00 0.00; Zn 0.83 1.71 0.17; Zn -1.53 0.52 -1.31; In 1.67 -1.06 -0.67; In -1.24 -1.43 1.13; O 0.62 -2.44 0.92; O -2.64 -0.46 -0.08; O -0.46 -0.20 -2.84; O -0.04 2.21 2.01; O 0.51 2.56 -1.53; O 2.67 0.49 -1.66; Zn 0.15 0.84 3.35; O 1.82 -0.12 2.97"}, "cell's_gap_eV": {"r²SCAN": 0.95, "HSE06": 2.0, "DD-PBE0": 2.79, "HISS": 2.9, "HSE06, relaxed": 2.06}, "calculated_static_permittivity_in_the_correction": 13.9, "charges": [{"charge": "+2", "starting_structures": "26, of which 2 went to another place or bonding", "film's_change": {"furthest_move": "Zn by 1.58 Å", "move_over_0.5_Å": "2 Zn, 1 In and 2 O", "bonds_broken": "2 In–O and 2 Zn–O", "bonds_made": "1 In–O and 5 Zn–O"}, "atoms_within_3.5_Å_xyz": "Zn -1.44 0.91 -1.31; O -2.22 -0.13 0.06; In 1.79 -1.13 -0.70; O 0.60 -2.09 0.78; In -1.34 -1.45 1.32; O 0.22 2.26 -1.42; O -0.46 -0.15 -2.69; Zn 2.05 2.14 -0.78; O 2.50 0.46 -1.72; O -0.05 2.15 2.35", "formation_energy_eV": {"r²SCAN": 2.49, "HSE06": 2.57, "DD-PBE0": 3.27, "HISS": 3.53, "HSE06, relaxed": 2.62}, "of_which_the_images'_correction_in_r²SCAN_eV": 0.28, "a_lower_form_one_hop_away": {"hop": "the vacancy moves", "barrier_in_r²SCAN_eV": 0.85, "formation_energy_eV": {"r²SCAN": 1.1, "HSE06": 1.1, "DD-PBE0": 1.79, "HISS": 1.93, "HSE06, relaxed": 1.17}}}, {"charge": "+1", "starting_structures": "2, of which 1 gave electrons to the conduction band", "trapped_electrons": {"of_the_highest_filled_level": "In with 4 O has 18% (and gains 0.36 e), Zn with 3 O has 17% (and gains 0.25 e)", "closest_of_those_metals": "In–Zn at 2.79 Å, against 3.01 in the perfect film"}, "film's_change": {"furthest_move": "O by 0.60 Å", "move_over_0.5_Å": "2 O", "bonds_made": "2 Zn–O"}, "trapped_electrons'_Kohn–Sham_level_eV": {"r²SCAN": -0.53, "HSE06": -1.09, "DD-PBE0": -1.82, "HISS": -1.67, "HSE06, relaxed": -1.06}, "formation_energy_eV": {"r²SCAN": 3.04, "HSE06": 3.05, "DD-PBE0": 3.42, "HISS": 3.77, "HSE06, relaxed": 3.08}, "of_which_the_images'_correction_in_r²SCAN_eV": 0.09}, {"charge": "0", "starting_structures": "35, of which 9 gave electrons to the conduction band", "trapped_electrons": {"of_the_highest_filled_level": "In with 4 O has 17% (and gains 0.58 e), Zn with 3 O has 17% (and gains 0.40 e)", "closest_of_those_metals": "In–Zn at 2.57 Å, against 3.01 in the perfect film"}, "film's_change": {"furthest_move": "O by 0.58 Å", "move_over_0.5_Å": "1 O", "bonds_made": "1 Zn–O"}, "atoms_within_3.5_Å_xyz": "Zn 0.72 1.33 0.29; In 1.58 -0.91 -0.64; In -1.26 -1.49 1.18; Zn -1.59 0.88 -1.38; O -2.32 -0.17 0.03; O 0.07 2.23 -1.35; O 0.58 -2.40 0.95; O -0.56 -0.12 -2.75; O -0.07 2.09 2.01; O 2.53 0.55 -1.99; O 2.43 2.18 0.85", "trapped_electrons'_Kohn–Sham_level_eV": {"r²SCAN": -0.3, "HSE06": -0.79, "DD-PBE0": -1.49, "HISS": -1.22, "HSE06, relaxed": -0.87}, "formation_energy_eV": {"r²SCAN": 2.96, "HSE06": 2.76, "DD-PBE0": 2.8, "HISS": 3.18, "HSE06, relaxed": 2.75}}], "level_(+2/0)_from_the_conduction_edge_eV": {"r²SCAN": 0.23, "HSE06": 0.1, "DD-PBE0": -0.23, "HISS": -0.18, "HSE06, relaxed": 0.07}, "that_level_with_the_lower_forms_one_hop_away_eV": {"r²SCAN": 0.93, "HSE06": 0.83, "DD-PBE0": 0.51, "HISS": 0.62, "HSE06, relaxed": 0.79}, "stable_charge_at_the_conduction_edge,_before_any_hop": {"r²SCAN": "+2", "HSE06": "+2", "DD-PBE0": "0", "HISS": "0", "HSE06, relaxed": "+2"}, "those_methods_agree_on_it": false, "levels_with_every_charge_at_the_chosen_site_eV": {"(+2/+1)": {"r²SCAN": 0.55, "HSE06": 0.48, "DD-PBE0": 0.16, "HISS": 0.24, "HSE06, relaxed": 0.47}, "(+1/0)": {"r²SCAN": -0.08, "HSE06": -0.29, "DD-PBE0": -0.62, "HISS": -0.59, "HSE06, relaxed": -0.33}}, "correlation_energy_U_there,_the_second_electron's_level_less_the_first's_eV": {"r²SCAN": -0.63, "HSE06": -0.78, "DD-PBE0": -0.78, "HISS": -0.83, "HSE06, relaxed": -0.8}, "notes": ["At charge +1, in r²SCAN, the highest filled level lies over the conduction edge or within 0.6 eV of it, so in a larger cell the band may take its electrons.", "At charge 0, in r²SCAN, the highest filled level lies over the conduction edge or within 0.3 eV of it, so in a larger cell the band may take its electrons.", "In DD-PBE0 and HISS, the other charge is the stable one after that hop."], "note_on_the_runs": "A run of rough relaxations has up to four, with the time of all and the steps of the longest.", "run_times": ["rough r²SCAN relaxations of a search, in our DFT code, 27 runs (167 to 168 atoms): 62 to 579 s each on 8 vCPUs (AMD EPYC, Intel Xeon).", "relaxations with a learned potential, and not DFT, 2 runs (167 atoms): 12 to 13 s each on one shared H100.", "r²SCAN relaxation and single point, in our DFT code, 4 runs (167 to 168 atoms): 218 to 528 s each on 8 vCPUs (AMD EPYC).", "single points in HSE06, DD-PBE0, HISS, with the search for lower states, in our DFT code, 4 runs (167 to 168 atoms): 39 to 132 s each on one H200.", "HSE06 relaxation and single point, in our DFT code, 4 runs (167 to 168 atoms): 21 to 57 s each on one H200.", "the molecule O₂ in each method, in our DFT code (2 atoms): 46 s on one H200.", "r²SCAN force constants by finite differences, in our DFT code (168 atoms): 269 s on 8 vCPUs (AMD EPYC).", "single points in r²SCAN, HSE06, DD-PBE0, HISS, with the search for lower states, in our DFT code (168 atoms): 119 s on one H200.", "single points in HSE06, with the search for lower states, in our DFT code (168 atoms): 42 s on one H200."]}